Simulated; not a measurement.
{"formula": "Ca5AuGa4", "space_group": "P4/mmm", "property": "relaxed structure and formation energy", "method": {"name": "r²SCAN", "program": "dft", "known_error": "On alloys and other crystals with few anions or none in our tests, it missed measured formation enthalpies by 0.05 eV per atom and volumes by 1.5% on average. Its competing phases and elements may have used any of our builds. Put on one zero, their energies agreed within 0.13 meV per atom in nine of ten, but about one magnetic run in fifty ended in another state."}, "notes": ["A learned potential took the relaxation's first steps, and DFT finished it. No distortion of lower symmetry was looked for, except any that an order of spins or orbitals brings, so the crystal may be unstable against one.", "The values with spin–orbit coupling rest on a further run, with no atom moved. All the others leave it out.", "The hull is built from a list of measured and predicted phases of these elements, in the same method. Most of those were relaxed by a learned potential and then loosely by DFT, which in a few left the potential's cell as it was.", "In our tests the cohesive energies of 22 transition metals missed by 0.4 eV per atom on average, and a compound carries its elements' errors in proportion.", "The states at the Fermi level are averaged over about 0.1 eV.", "A label such as Ca1 counts that element's sites, in the structure's order.", "The formation energy is relative to fcc Ca, fcc Au and α-Ga.", "Our list of phases has no other structure of this formula, so none was compared."], "structure": {"cell": {"a": 3.643, "c": 18.163}, "sites": [["Ca", "1a", 0, 0, 0], ["Ca", "2g", 0, 0, 0.2003], ["Ca", "2g", 0, 0, 0.4018], ["Au", "1d", 0.5, 0.5, 0.5], ["Ga", "2h", 0.5, 0.5, 0.1024], ["Ga", "2h", 0.5, 0.5, 0.2987]], "relaxed_in": "r²SCAN", "before_relaxation": {"source": "a calculated one from the Alexandria database", "space_group": "P4/mmm", "cell": {"a": 3.691, "c": 18.091}, "sites": [["Ca", "1a", 0, 0, 0], ["Ca", "2g", 0, 0, 0.1995], ["Ca", "2g", 0, 0, 0.4005], ["Au", "1d", 0.5, 0.5, 0.5], ["Ga", "2h", 0.5, 0.5, 0.1017], ["Ga", "2h", 0.5, 0.5, 0.2966]]}}, "values": {"formation_energy_eV_per_atom": -0.544, "energy_above_hull_meV_per_atom": 54, "cohesive_energy_eV_per_atom": 3.06, "band_gap_eV": 0.0, "states_at_fermi_level_per_eV_per_atom": 0.47, "unenhanced_sommerfeld_coefficient_mJ_per_K2_per_mol_of_atoms": 1.1, "density_g_per_cm3": 4.66, "volume_Å3_per_atom": 24.11, "magnetic_order": "none", "formation_energy_with_spin_orbit_eV_per_atom": -0.546, "band_gap_with_spin_orbit_eV": 0.0, "states_at_fermi_level_with_spin_orbit_per_eV_per_atom": 0.44, "dimensions_of_bonding": 3, "is_polar": false, "nearest_neighbours_Å": {"Ca–Au": 3.13, "Ca–Ga": 3.13}, "neighbours": {"Ca1": "8 Ga at 3.18 Å and 6 Ca at 3.64 Å", "Ca2": "8 Ga at 3.13 Å and 6 Ca (5 at 3.64 and 1 at 3.66 Å)", "Ca3": "4 Au at 3.13 Å, 4 Ga at 3.18 Å and 6 Ca (1 at 3.57, 4 at 3.64 and 1 at 3.66 Å)", "Au": "8 Ca at 3.13 Å [cube]", "Ga1": "8 Ca (4 at 3.13 and 4 at 3.18 Å)", "Ga2": "8 Ca (4 at 3.13 and 4 at 3.18 Å)"}, "shortest_distances_of_other_pairs_Å": {"Ga–Ga": 3.57, "Au–Au": 3.64, "Au–Ga": 3.66}, "lowest_mixture_of_other_formulas": [{"formula": "CaGa", "space_group": "Cmcm", "share_of_atoms": 0.675, "formation_energy_eV_per_atom": -0.534, "structure_is_from": "the Materials Project"}, {"formula": "Ca5Au4", "space_group": "P2_1/c", "share_of_atoms": 0.225, "formation_energy_eV_per_atom": -0.795, "structure_is_from": "the Materials Project"}, {"formula": "Ca3Ga5", "space_group": "Cmcm", "share_of_atoms": 0.1, "formation_energy_eV_per_atom": -0.588, "structure_is_from": "the Materials Project"}], "energy_above_that_mixture_meV_per_atom": 54}, "notes_on_the_results": {"notes": ["No lower state came from starting with parallel or opposed spins."]}, "run_times": {"relaxation_and_ground_state": ["The learned potential PET-MAD, first guess at the structure, which DFT may not use (10 atoms): 11 s on 4 vCPUs (Intel Xeon).", "r²SCAN single point, 10 runs: from 11 s (10 atoms, 162 k-points, light settings) to 38 s (20 atoms, 64 k-points, spin-polarised, light settings) on 4 vCPUs (AMD EPYC), summing to 3.7 min.", "r²SCAN single point (20 atoms, 81 k-points, spin-polarised, light settings): 15 s on 16 vCPUs (AMD EPYC).", "r²SCAN relaxation (10 atoms, 162 k-points, 5 steps): 6 s on 16 vCPUs (AMD EPYC).", "r²SCAN single point with band energies (10 atoms, 256 k-points, bands at 124 k-points): 11 s on 16 vCPUs (AMD EPYC).", "r²SCAN single point with density of states (10 atoms, 98 k-points, 784-point k-mesh for the density of states): 32 s on 4 vCPUs (AMD EPYC).", "r²SCAN+SOC single point with density of states (10 atoms, 98 k-points, 784-point k-mesh for the density of states): 28 s on 16 vCPUs (AMD EPYC).", "Together these used 34 vCPU-minutes."]}}